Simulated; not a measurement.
{"formula": "Zr2NiGe2", "space_group": "C2/m", "property": "Bader charges", "method": {"name": "r²SCAN, with Bader's analysis of the density", "program": "our DFT code", "known_error": "In our tests on over 100 crystals, our DFT code's and VASP's mean charges of an element differed by 0.01 e in the median, and by about 0.3 e at most, in perchlorates, where our DFT code's match a calculation with all the electrons."}, "notes": ["Sites are numbered by element in the order of the structure's list, and are given only where an element's atoms differ by 0.05 e or more.", "A Bader charge is not an oxidation state: in a salt it's usually smaller, and in an alloy it also counts how the atoms share the space.", "Our own script averages the atoms' charges, and gives any maximum of the density on a bond between two like atoms of a non-metal or metalloid to those atoms.", "Electrons between the atoms, as in an electride, count as an atom's unless the density has a maximum there."], "values": {"mean_charges_e": {"Zr": 1.44, "Ni": -0.71, "Ge": -1.08}, "charges_of_unlike_sites_e": {"Zr1": 1.5, "Zr2": 1.38, "Ge1": -0.76, "Ge2": -1.41}, "mean_basin_volumes_Å3": {"Zr": 15.1, "Ni": 14.5, "Ge": 19.8}}, "structure": {"cell": {"a": 9.91, "b": 3.953, "c": 9.698, "beta": 117.51}, "sites": [["Zr", "4i", 0.0017, 0, 0.1731], ["Zr", "4i", 0.1866, 0, 0.6056], ["Ni", "4i", 0.2839, 0, 0.1562], ["Ge", "4i", 0.3483, 0, 0.9376], ["Ge", "4i", 0.4734, 0, 0.6193]], "relaxed_in": "r²SCAN", "starting_structure": "a calculated one, made by putting other elements into a structure from the Materials Project or the Crystallography Open Database and relaxing it with the learned potential PET-OMat"}, "ground_state": {"method": "r²SCAN", "program": "our DFT code", "energy_above_hull_meV_per_atom": 18, "magnetic_order": "none"}, "run_times": {"this_property": ["Our DFT code, r²SCAN single point with Bader charges (10 atoms, 540 k-points): 21 s on 16 vCPUs (AMD EPYC)."]}}